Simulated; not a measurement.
{"formula": "HfZrBiP", "space_group": "P-6m2", "property": "Bader charges", "method": {"name": "r²SCAN, with Bader's analysis of the density", "program": "our DFT code", "known_error": "In our tests on over 100 crystals, our DFT code's and VASP's mean charges of an element differed by 0.01 e in the median, and by about 0.3 e at most, in perchlorates, where our DFT code's match a calculation with all the electrons."}, "notes": ["A Bader charge is not an oxidation state: in a salt it's usually smaller, and in an alloy it also counts how the atoms share the space.", "Our own script averages the atoms' charges, and gives any maximum of the density on a bond between two like atoms of a non-metal or metalloid to those atoms.", "Electrons between the atoms, as in an electride, count as an atom's unless the density has a maximum there.", "The values leave out spin–orbit coupling."], "values": {"mean_charges_e": {"Hf": 1.61, "Zr": 1.54, "Bi": -1.17, "P": -1.97}, "mean_basin_volumes_Å3": {"Hf": 14.8, "Zr": 15.1, "Bi": 32.8, "P": 23.9}}, "structure": {"cell": {"a": 3.853, "c": 13.461}, "sites": [["Hf", "2g", 0, 0, 0.3498], ["Zr", "2h", "1/3", "2/3", 0.1529], ["Bi", "1a", 0, 0, 0], ["Bi", "1d", "1/3", "2/3", 0.5], ["P", "2i", "2/3", "1/3", 0.2538]], "relaxed_in": "r²SCAN", "starting_structure": "a calculated one from the Open Quantum Materials Database"}, "ground_state": {"method": "r²SCAN", "program": "our DFT code", "energy_above_hull_meV_per_atom": 0, "magnetic_order": "none"}, "run_times": {"this_property": ["Our DFT code, r²SCAN single point with Bader charges (8 atoms, 676 k-points): 32 s on 4 vCPUs (AMD EPYC)."]}}